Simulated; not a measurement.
{"material": "amorphous SiO₂/largely crystalline HfO₂ with an oxide layer of 50% Gd and 50% P", "family": "dipole layers between amorphous silica and largely crystalline hafnia", "design": {"dopant": "P", "codopant": "Gd", "share": 50}, "added_cations_1e14_per_cm2": {"Gd": 3.63, "P": 3.63}, "method": "Learned potentials made this structure. NEP89 quenched the two films, and PET-MAD relaxed them, and then, with every mass set to 25 u, melted the middle of the stack at 5000 K, held it at 3200 K for 4.5 ps, cooled it to 1400 K in 9 ps and then to 100 K, and relaxed it. r²SCAN in VASP at 420 eV (PAW, Γ point, dipole correction) then relaxed it for up to 12 steps, towards 0.12 eV/Å. Atoms tagged 0 stayed where the potentials put them, and those tagged 2 moved as one body. A threshold shift is the vacuum step of a blank, which is the same stack with a layer of HfO₂, less this stack's. The learned potential is poor for open 4f shells, so it melted Y in place of Gd, and only the DFT relaxation tells the two apart. There Gd is trivalent, with its 4f electrons held in the core, so their levels are left out of the gap. In trials with P alone, no chain of bonds joined the silica to the hafnia in 3 of 16 cells. The shift of such a cell is that of two separate faces with the oxide between them, and not of a bonded gate stack. Our DFT code has no PAW file of Eu, Gd or Yb with 4f in the core, so VASP calculated these cells. The undoped ones are our DFT code's.", "check_against_measurements": "This method missed its check: for six elements, differences between mean shifts were 0.32 V off, where 0.25 was allowed and predicting no change gives 0.44. That supports a large change's direction, and not its size. The other quantities are unchecked. Measured with Gd alone, in other stacks: about −0.35 V from a cap of unknown dose, though +0.11 V without the gate's silicon overlayer (Caraveo-Frescas et al., Applied Physics Letters, 2012). No measured shift was compared for P.", "limits": "There is no silicon channel, gate metal or fixed charge, and the layer was put at the interface by hand. The potentials have no explicit long-range electrostatics. PET-MAD's energies favour large dipoles more than r²SCAN's do, so it probably exaggerates differences between layers. The slab's free faces can set its gap. The melt's height is fixed by an assumed volume for each oxide, which the added thickness mostly repeats.", "note": "This is one small glass. Its step scatters from glass to glass by 0.6 to 1.2 V, depending on the layer, so only the mean of many is a prediction. A state's shares are of its weight inside VASP's PAW spheres, and another division would give other shares.", "zero_of_the_shifts": "The blank only adds HfO₂ to HfO₂, which should shift nothing, yet its vacuum step lies 0.26 ± 0.05 V from that of the stack with no layer, for an unknown cause. So the zero of these shifts is unsure by about that much, and those from the blank were mostly more negative than the measured ones.", "threshold_shift_of_all_cells_V": {"mean": -0.364, "standard_error": 0.089, "cells": 127, "mean_from_the_stack_with_no_layer": -0.092}, "r2SCAN": {"vacuum_step_hafnia_less_silica_eV": -1.943, "slab_gap_eV": 3.932, "highest_filled_state_shares": {"O": 0.96, "Si": 0.0, "Hf": 0.02, "P": 0.0, "Gd": 0.02}, "lowest_empty_state_shares": {"O": 0.14, "Si": 0.0, "Hf": 0.86, "P": 0.0, "Gd": 0.0}, "threshold_shift_V": 1.059, "largest_force_left_eV_per_angstrom": 0.379, "dopants": {"Gd": {"effective_coordination_number": 4.64, "oxygen_bond_angstrom": 2.233, "share_of_its_oxygens_on_Si": 0.37, "share_of_its_oxygens_on_Hf": 0.26}, "P": {"effective_coordination_number": 3.93, "oxygen_bond_angstrom": 1.531, "share_of_its_oxygens_on_Si": 0.06, "share_of_its_oxygens_on_Hf": 0.38}}, "Si_O_Si_bridges": 44, "oxygens_on_one_Si": 8, "O_O_bonds": 0}, "structure_from_the_learned_potentials": {"cell_angstrom": [10.5, 10.5, 30.0], "elements": "O Si O O O O Si O O O Si O O Si O O Si Si Si O O Si O O O Si Si O Si O O O Si O O Si Si O O Si O Si O Si O O O O Si Si O O Si O O Si O O Si O O O O O O O Si O O O Si O O O Hf O O O O O Hf O O Hf O O Hf O O O Hf O O O Hf O O O Hf O Hf O O O O O O O O O O O Hf O O Hf Hf Hf O O Hf O O Hf Hf Hf Hf Hf Hf Hf O O O Hf Hf Hf O O O O O O Hf O O P O P O O Gd Gd P O O O O O O O O O Gd Gd O O O P", "tags": "010010001011001101110100101100110100100110001000000100100001011101101111112212221112112212212112212111222112122222112122222121222111111121111212111111111111111111111111", "positions_angstrom": [[7.891, 5.193, 6.432], [9.403, 1.819, 10.417], [6.822, 0.282, 8.162], [1.609, 0.13, 8.113], [1.846, 1.376, 10.368], [0.536, 1.276, 5.991], [8.693, 3.921, 7.096], [8.406, 7.182, 8.133], [3.432, 8.96, 11.952], [0.491, 7.145, 8.026], [9.026, 4.633, 10.218], [7.85, 1.78, 9.968], [2.058, 3.404, 5.482], [9.74, 7.282, 9.072], [9.834, 6.073, 10.177], [6.925, 8.856, 10.176], [4.563, 2.6, 8.371], [2.161, 8.079, 11.395], [2.544, 5.091, 11.456], [3.969, 5.049, 12.341], [5.439, 8.671, 7.865], [9.892, 9.456, 11.277], [3.94, 5.146, 5.344], [1.858, 6.798, 5.753], [2.768, 5.251, 9.88], [4.308, 0.776, 6.042], [4.834, 6.048, 17.315], [0.829, 8.91, 11.796], [6.03, 9.64, 9.016], [7.02, 7.79, 5.959], [5.893, 9.925, 12.315], [3.823, 1.143, 11.984], [7.302, 1.797, 8.428], [9.749, 8.732, 9.815], [4.41, 7.724, 5.598], [0.564, 7.515, 6.429], [7.035, 8.839, 11.84], [9.622, 7.086, 5.802], [4.414, 2.258, 5.293], [3.018, 2.222, 11.071], [9.835, 0.589, 11.368], [1.221, 1.483, 8.915], [6.127, 2.892, 8.468], [3.434, 6.524, 6.079], [2.998, 9.85, 17.104], [3.928, 3.719, 7.416], [5.436, 10.142, 5.685], [4.317, 1.161, 7.634], [8.194, 6.815, 6.553], [3.628, 3.622, 5.827], [8.135, 2.38, 7.144], [1.931, 6.522, 11.976], [0.884, 2.815, 6.411], [3.536, 6.479, 7.689], [10.121, 1.488, 9.016], [1.424, 10.497, 6.491], [8.848, 4.271, 8.657], [2.868, 0.084, 5.754], [5.616, 8.594, 6.248], [9.801, 3.331, 10.894], [0.703, 9.109, 6.172], [6.737, 7.455, 12.651], [7.026, 10.198, 17.286], [4.809, 10.237, 9.955], [10.112, 3.799, 6.323], [4.006, 2.719, 9.886], [3.464, 6.63, 9.275], [1.507, 2.741, 7.928], [4.891, 6.719, 9.982], [8.603, 9.083, 12.187], [4.463, 10.182, 11.56], [2.49, 7.85, 9.814], [9.41, 9.138, 17.305], [4.909, 8.92, 19.07], [10.2, 0.611, 23.177], [8.452, 9.994, 22.89], [10.332, 0.858, 21.059], [6.7, 9.672, 24.702], [8.451, 7.271, 22.698], [8.448, 2.021, 22.691], [10.341, 4.906, 19.258], [1.679, 3.57, 18.779], [9.048, 5.484, 15.116], [4.949, 8.525, 24.279], [8.58, 5.991, 19.132], [6.712, 8.734, 20.895], [1.449, 8.527, 24.283], [1.448, 4.748, 22.893], [4.864, 6.29, 18.971], [4.949, 9.996, 22.888], [8.449, 3.272, 24.277], [7.821, 3.37, 19.446], [8.45, 4.746, 22.891], [10.219, 3.341, 20.517], [8.388, 7.479, 20.537], [3.2, 1.98, 24.646], [3.204, 7.231, 24.655], [10.207, 6.165, 21.052], [6.699, 5.86, 23.182], [3.219, 0.829, 21.029], [10.447, 10.118, 18.77], [8.562, 0.456, 19.252], [4.947, 4.747, 22.892], [6.696, 7.232, 24.65], [6.698, 1.98, 24.645], [3.273, 6.122, 21.05], [3.108, 3.365, 20.908], [4.946, 7.272, 22.695], [4.864, 0.925, 19.036], [4.947, 2.021, 22.691], [10.196, 1.979, 24.65], [1.449, 9.996, 22.89], [3.199, 0.611, 23.176], [1.446, 7.274, 22.7], [1.53, 8.778, 18.881], [8.614, 1.946, 20.582], [8.451, 8.524, 24.281], [3.211, 4.806, 19.476], [3.198, 9.673, 24.703], [1.446, 2.023, 22.693], [4.948, 3.272, 24.277], [10.201, 9.671, 24.706], [10.197, 7.229, 24.659], [1.352, 7.566, 20.544], [10.199, 5.862, 23.185], [1.45, 2.204, 20.549], [1.448, 3.274, 24.279], [6.701, 0.609, 23.175], [3.198, 5.862, 23.183], [6.529, 10.159, 19.305], [0.658, 0.351, 16.876], [5.611, 5.26, 13.976], [6.658, 1.114, 20.973], [6.794, 4.977, 19.139], [4.923, 7.598, 20.616], [4.799, 2.153, 20.607], [6.698, 4.42, 24.704], [6.639, 6.071, 20.932], [10.008, 8.641, 20.291], [5.116, 3.801, 19.491], [3.59, 4.967, 17.322], [10.198, 4.419, 24.707], [3.195, 10.024, 19.237], [3.197, 4.42, 24.706], [3.642, 3.817, 14.601], [7.906, 8.942, 17.238], [3.272, 6.303, 14.38], [4.072, 5.1, 13.965], [0.706, 4.17, 15.234], [3.133, 8.64, 20.815], [7.142, 6.398, 15.003], [2.324, 3.347, 16.344], [10.332, 5.227, 15.912], [4.592, 7.312, 16.428], [2.218, 3.506, 11.726], [7.659, 4.803, 10.987], [9.949, 4.623, 17.301], [7.534, 8.289, 18.632], [1.569, 0.864, 19.108], [0.644, 6.509, 16.14], [1.496, 6.082, 19.176], [1.786, 9.519, 15.024], [5.959, 5.808, 11.526], [2.475, 7.685, 15.924], [7.563, 8.127, 16.024], [6.332, 5.403, 17.103], [2.582, 1.365, 15.646], [1.968, 0.061, 16.137]]}, "structure_after_r2SCAN": {"cell_angstrom": [10.5, 10.5, 30.0], "elements": "O Si O O O O Si O O O Si O O Si O O Si Si Si O O Si O O O Si Si O Si O O O Si O O Si Si O O Si O Si O Si O O O O Si Si O O Si O O Si O O Si O O O O O O O Si O O O Si O O O Hf O O O O O Hf O O Hf O O Hf O O O Hf O O O Hf O O O Hf O Hf O O O O O O O O O O O Hf O O Hf Hf Hf O O Hf O O Hf Hf Hf Hf Hf Hf Hf O O O Hf Hf Hf O O O O O O Hf O O P O P O O Gd Gd P O O O O O O O O O Gd Gd O O O P", "tags": "010010001011001101110100101100110100100110001000000100100001011101101111112212221112112212212112212111222112122222112122222121222111111121111212111111111111111111111111", "positions_angstrom": [[7.891, 5.193, 6.432], [9.428, 1.827, 10.396], [6.822, 0.282, 8.162], [1.609, 0.13, 8.113], [1.835, 1.448, 10.375], [0.536, 1.276, 5.991], [8.693, 3.921, 7.096], [8.406, 7.182, 8.133], [3.495, 8.981, 11.97], [0.491, 7.145, 8.026], [9.082, 4.628, 10.211], [7.868, 1.789, 9.968], [2.058, 3.404, 5.482], [9.74, 7.282, 9.072], [9.866, 6.076, 10.17], [6.962, 8.908, 10.184], [4.563, 2.6, 8.371], [2.225, 8.093, 11.403], [2.669, 5.134, 11.509], [4.119, 5.15, 12.355], [5.439, 8.671, 7.865], [9.962, 9.488, 11.265], [3.94, 5.146, 5.344], [1.858, 6.798, 5.753], [2.867, 5.277, 9.925], [4.308, 0.776, 6.042], [5.293, 6.497, 17.242], [0.887, 8.926, 11.792], [6.03, 9.64, 9.016], [7.02, 7.79, 5.959], [5.945, 10.06, 12.304], [3.828, 1.168, 11.982], [7.302, 1.797, 8.428], [9.766, 8.728, 9.828], [4.41, 7.724, 5.598], [0.564, 7.515, 6.429], [7.097, 8.993, 11.834], [9.622, 7.086, 5.802], [4.414, 2.258, 5.293], [3.032, 2.258, 11.08], [9.91, 0.616, 11.342], [1.221, 1.483, 8.915], [6.127, 2.892, 8.468], [3.434, 6.524, 6.079], [3.502, 10.351, 17.074], [3.928, 3.719, 7.416], [5.436, 10.142, 5.685], [4.317, 1.161, 7.634], [8.194, 6.815, 6.553], [3.628, 3.622, 5.827], [8.135, 2.38, 7.144], [2.006, 6.549, 12.006], [0.884, 2.815, 6.411], [3.536, 6.479, 7.689], [10.118, 1.471, 8.985], [1.424, 10.497, 6.491], [8.848, 4.271, 8.657], [2.868, 0.084, 5.754], [5.616, 8.594, 6.248], [9.878, 3.329, 10.852], [0.703, 9.109, 6.172], [6.812, 7.632, 12.672], [7.554, 10.676, 17.232], [4.812, 10.236, 9.954], [10.112, 3.799, 6.323], [4.014, 2.72, 9.882], [3.513, 6.655, 9.272], [1.507, 2.741, 7.928], [4.957, 6.796, 9.93], [8.666, 9.183, 12.194], [4.49, 10.228, 11.562], [2.53, 7.868, 9.82], [9.916, 9.625, 17.296], [5.422, 9.478, 19.005], [10.727, 1.188, 23.092], [8.98, 10.572, 22.805], [10.851, 1.413, 20.988], [7.228, 10.25, 24.617], [8.978, 7.848, 22.613], [8.975, 2.599, 22.606], [10.881, 5.475, 19.204], [2.155, 4.147, 18.82], [9.335, 6.053, 15.226], [5.477, 9.103, 24.194], [9.099, 6.483, 19.056], [7.236, 9.287, 20.812], [1.976, 9.104, 24.198], [1.976, 5.326, 22.808], [5.337, 6.861, 18.872], [5.476, 10.573, 22.803], [8.976, 3.85, 24.192], [8.27, 3.878, 19.394], [8.977, 5.324, 22.806], [10.697, 3.879, 20.415], [8.891, 8.011, 20.448], [3.728, 2.557, 24.562], [3.731, 7.809, 24.57], [10.734, 6.714, 20.978], [7.227, 6.437, 23.097], [3.741, 1.389, 20.959], [10.951, 10.663, 18.718], [9.074, 1.001, 19.189], [5.474, 5.325, 22.806], [7.224, 7.809, 24.565], [7.226, 2.558, 24.56], [3.808, 6.685, 20.991], [3.625, 3.903, 20.85], [5.473, 7.85, 22.61], [5.398, 1.469, 18.986], [5.474, 2.599, 22.606], [10.723, 2.556, 24.565], [1.976, 10.574, 22.805], [3.726, 1.188, 23.091], [1.973, 7.852, 22.616], [2.028, 9.37, 18.878], [9.118, 2.49, 20.508], [8.978, 9.102, 24.196], [3.725, 5.364, 19.452], [3.725, 10.25, 24.618], [1.973, 2.601, 22.608], [5.475, 3.85, 24.192], [10.728, 10.249, 24.621], [10.724, 7.807, 24.574], [1.867, 8.133, 20.484], [10.726, 6.44, 23.1], [1.955, 2.763, 20.483], [1.975, 3.852, 24.194], [7.228, 1.187, 23.09], [3.725, 6.44, 23.098], [7.05, 10.697, 19.226], [1.146, 0.828, 16.839], [5.86, 5.49, 13.928], [7.177, 1.655, 20.912], [7.298, 5.5, 19.067], [5.445, 8.155, 20.534], [5.319, 2.703, 20.535], [7.226, 4.998, 24.62], [7.155, 6.633, 20.846], [10.499, 9.171, 20.23], [5.616, 4.384, 19.481], [3.985, 5.509, 17.304], [10.726, 4.997, 24.622], [3.713, 10.582, 19.187], [3.725, 4.998, 24.622], [3.832, 4.264, 14.721], [8.42, 9.409, 17.182], [3.648, 6.738, 14.199], [4.331, 5.419, 13.942], [1.027, 4.795, 14.957], [3.662, 9.19, 20.742], [7.345, 6.907, 14.911], [2.444, 3.921, 16.407], [10.751, 5.847, 15.74], [5.189, 7.662, 16.176], [2.33, 3.561, 11.789], [7.739, 4.778, 11.022], [10.727, 5.196, 17.195], [8.027, 8.774, 18.579], [2.089, 1.434, 19.035], [1.063, 7.138, 15.879], [2.022, 6.663, 19.124], [2.35, 10.137, 14.954], [6.101, 5.945, 11.49], [2.988, 8.2, 15.706], [8.085, 8.585, 15.984], [6.769, 5.797, 17.078], [3.053, 1.958, 15.772], [2.492, 0.606, 16.132]]}, "run_times": ["melt and quench of 2 cells with the learned potential PET-MAD, 64 runs (168 atoms): 2,026 to 5,715 s each on 4 vCPUs (AMD EPYC, Intel Xeon).", "r²SCAN relaxation in VASP, 127 runs (168 atoms): 1,042 to 12,945 s each on 16 vCPUs (AMD EPYC, Intel Xeon).", "HSE06 single point in VASP, 4 runs (168 atoms): 2,112 to 3,821 s each on 16 vCPUs (AMD EPYC)."]}